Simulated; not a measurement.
{"formula": "Sc3IrGa3Ge2", "space_group": "P-62m", "property": "Mössbauer parameters", "of": {"nucleus": "193Ir"}, "method": {"name": "r²SCAN", "program": "dft", "known_error": "These runs use's own PAW data, which differ from the ground state's."}, "notes": ["Spin–orbit coupling is left out, which can move the gradients at and beside Ir. In our tests it moved some heavy elements' by next to nothing, and Bi's in Bi₂Se₃ by over half."], "structure": {"cell": {"a": 6.672, "c": 4.049}, "sites": [["Sc", "3f", 0.4116, 0, 0], ["Ir", "1a", 0, 0, 0], ["Ga", "3g", 0.7598, 0, 0.5], ["Ge", "2d", "1/3", "2/3", 0.5]], "relaxed_in": "r²SCAN", "starting_structure": "a calculated one from the Alexandria database"}, "values": {"sites": {"Ir": {"isomer_shift_mm_per_s": 0.5, "quadrupole_splitting_mm_per_s": 0.64, "Vzz_1e21_V_per_m2": 4.13, "asymmetry": 0, "Vzz_axis": "along c"}}}, "ground_state": {"method": "r²SCAN", "program": "dft", "energy_above_hull_meV_per_atom": 0, "magnetic_order": "none"}, "notes_on_the_results": {"notes": ["The parameters are for atoms at rest. Velocities are for the γ ray of 73 keV. The splitting has the sign of eQVzz, for the ground level's tabulated quadrupole moment Q of +751 mb (Stone, IAEA, INDC(NDS)-0833, 2021).", "By Löwdin's projections in the DFT code, Ir's d orbitals hold 8.08 electrons, and dxy + dx²−y² − (dxz + dyz)/2 − dz² is +0.14, with z along the axis of Vzz. These counts move charge from anions to cations, so they compare only between sites with like neighbours, and to about 0.03 electron. A positive imbalance makes Vzz more positive, but uneven p orbitals, which aren't counted, often outweigh it.", "The isomer shift is against Ir metal, from the density at the nucleus by a straight line that is fitted to the measured shifts of 7 sites. So few sites make the known error itself unsure, and five of them are complex ions, which we calculated in salts of our own choice."]}, "run_times": {"this_property": ["r²SCAN single point with electric field gradients (9 atoms, 2,880 k-points): 57 s on 4 vCPUs (Intel Xeon).", "r²SCAN single point with electric field gradients on a coarser k-mesh as a check (9 atoms, 1,600 k-points): 48 s on 4 vCPUs (Intel Xeon).", "r²SCAN single point (9 atoms, 768 k-points): 36 s on 4 vCPUs (AMD EPYC).", "Together these used 9.4 vCPU-minutes."]}}